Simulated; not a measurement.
{"formula": "Ag2InSn", "space_group": "P4/mmm", "property": "Mössbauer parameters", "of": {"nucleus": "119Sn"}, "method": {"name": "r²SCAN", "program": "dft", "known_error": "In our tests its isomer shifts missed 27 measured ones by 0.12 mm/s on average, and its splittings were typically a quarter off, and too large for tin(II)."}, "notes": ["The parameters are for atoms at rest. Velocities are for the γ ray of 23.87 keV. The splitting has the sign of eQVzz, for the excited level's tabulated quadrupole moment Q of −132 mb (Stone, IAEA, INDC(NDS)-0833, 2021).", "The isomer shift is against CaSnO₃ or SnO₂, from the density at the nucleus by a straight line that is fitted to the measured shifts of 27 sites. How well it ranks similar crystals hasn't been tested.", "Spin–orbit coupling is left out, which can move the gradients at and beside In and Sn. In our tests it moved some heavy elements' by next to nothing, and Bi's in Bi₂Se₃ by over half.", "The remaining notes are on the crystal's structure and ground state.", "r²SCAN puts grey tin, the reference for Sn, about 0.1 eV per atom too far below white tin, the metal (against the real difference in Mehl et al., arXiv:2010.07168). So a metal's formation energy can be about 0.1 eV too high for each Sn atom, as our fit to measured intermetallics also finds, with a wide scatter. That changes its energy above the hull only where elemental Sn is a competing phase."], "caution": "Some of these results are doubtful; see the notes after them.", "structure": {"cell": {"a": 4.395, "c": 4.362}, "sites": [["Ag", "2e", 0, 0.5, 0.5], ["In", "1a", 0, 0, 0], ["Sn", "1c", 0.5, 0.5, 0]], "relaxed_in": "r²SCAN", "starting_structure": "a calculated one from the Alexandria database"}, "values": {"sites": {"Sn": {"isomer_shift_mm_per_s": 2.48, "quadrupole_splitting_mm_per_s": 0.03}}}, "ground_state": {"method": "r²SCAN", "program": "dft", "energy_above_hull_meV_per_atom": 134, "magnetic_order": "none"}, "notes_on_the_results": {"notes": ["At Sn, a coarser mesh of k-points changes the quadrupole splitting by 0.01 mm/s.", "So its gradient, in 10²¹ V/m², isn't given as a value: Vzz = −0.35 along c and η = 0.", "By Löwdin's projections, Sn's valence shell holds 1.55 s and 2.84 p electrons, of which the p orbital along the axis of Vzz holds 1.05 electrons, and the two across it 0.90 each on average. These counts move charge from anions to cations, so they compare only between sites with like neighbours, and to about 0.03 electron. In our tests an imbalance of under 0.2 electron followed the gradient poorly. In a few test crystals an s electron was worth about +3.6 mm/s of shift, and a p electron −0.4.", "The remaining notes are on the crystal's structure and ground state.", "Another structure of this formula, one from Alexandria in space group Amm2, lies 38 meV per atom below the crystal."]}, "run_times": {"this_property": ["r²SCAN single point with electric field gradients (4 atoms, 11,664 k-points): 30 s on 16 vCPUs (Intel Xeon).", "r²SCAN single point with electric field gradients (4 atoms, 4,394 k-points): 45 s on 4 vCPUs (Intel Xeon).", "r²SCAN single point (4 atoms, 2,420 k-points): 23 s on 4 vCPUs (Intel Xeon).", "Together these used 13 vCPU-minutes."]}}